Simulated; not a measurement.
{"material": "amorphous Sb₃₁Te₆₉", "family": "infrared chalcogenide glasses", "design": {"base": "Te", "second": "Sb", "second_percent": 31, "third": null, "third_percent": 0, "fourth": null, "fourth_percent": 0}, "nominal_atomic_percent": {"Sb": 31.0, "Te": 69.0}, "method": "One cell of this glass, which learned potentials quenched from the melt and DFT then relaxed. One cell's values scatter about the glass's. The melts were cooled under a load, which was chosen to bring six trial glasses near their measured densities. So fast a quench leaves more disorder than a real glass has, and the composition may really crystallise or unmix. VASP then calculated the cells in r²SCAN+rVV10 at one k-point, without spin. A cell counts as relaxed if no force is over 0.15 eV/Å. A learned potential proposes how the ions follow a strain or a field, and directions in which it slides are pinned. That can leave one cell's modulus a fifth too high. The moduli are Voigt's averages, an upper bound. Neighbours are counted within 0.4 Å of the sum of their covalent radii but not across four-membered rings, and their means are over the atoms. The mean bond length averages each kind of bond's median. The formation energy is from the elements' crystals and molecules, whose runs had their own cutoff and k-meshes, with no correction. The electrons' responses are plain r²SCAN's. The spectrum is of independent electrons on a finer mesh, with the empty bands raised by HSE06's shift. Tauc's line is fitted where α is 100,000 to 400,000 per cm. The index is at 1550 nm, from that spectrum alone. The index leaves out the defects' absorption, below the Tauc gap or under 0.25 eV in r²SCAN. A nearly gapless cell's index can be a fifth from the others'.", "check_against_measurements": {"summary": "Against measurements on chalcogenide films and glasses, this method's mean error, and its root-mean-square error in a change, were: density 3% low and 4% (32 cases, and 1 with no value); Young's modulus 14% low and 20% (32 cases); index 7% high and 11% (18 cases); dielectric constant κ 4% high and 24% (8 cases, and 2 with no value); Tauc gap 22% low and 29% (27 cases). Over amorphous materials of all sorts, they were 1% high and 2% for 50 bond lengths, and 1% high and 13% for 53 coordination numbers. Between like materials the Tauc gap did no better than predicting no change. There were too few cases to judge dielectric constant κ. No formation energy or thermal conductivity was compared.", "properties": {"density": {"bar": "met", "least_change_taken_as_resolved": "10%"}, "Young's modulus": {"bar": "missed, with an error in a change of 20%, against a bar of 13% and 44% for predicting no change", "least_change_taken_as_resolved": "22%"}, "refractive index": {"bar": "missed, with an error in a change of 11%, against a bar of 3.5% and 22% for predicting no change", "least_change_taken_as_resolved": "13%"}, "mean bond length": {"bar": "missed, with an error in a change of 2.7% among films, against a bar of 2% and 22% for predicting no change", "least_change_taken_as_resolved": "4%"}, "mean coordination number": {"bar": "missed, with an error in a change of 13% (15% among films), against a bar of 10% and 69% for predicting no change", "least_change_taken_as_resolved": "17%"}}, "failed": {"Tauc gap, between like materials": "an error in a change of 29%, against a bar of 9% and 24% for predicting no change"}}, "atoms_in_the_cell": {"Sb": 32, "Te": 71}, "density_g_per_cm3": 5.821, "youngs_modulus_gpa": 20.046, "mean_coordination": 2.602, "mean_bond_length_angstrom": 2.904, "formation_energy_ev_per_atom": 0.02, "bulk_modulus_gpa": 16.127, "shear_modulus_gpa": 7.753, "failures": [], "structure_from_the_learned_potential": {"cubic_cell_side_angstrom": 15.207, "positions_angstrom": {"Sb": [[8.742, 11.812, 12.422], [8.148, 3.912, 1.874], [6.514, 14.897, 8.897], [13.353, 13.003, 13.673], [5.035, 10.462, 2.13], [12.339, 9.963, 6.938], [3.641, 5.961, 10.333], [5.267, 0.557, 5.144], [2.024, 9.652, 14.934], [4.825, 1.652, 1.301], [13.626, 11.596, 2.399], [5.255, 13.785, 12.203], [12.268, 5.317, 11.279], [8.284, 6.106, 11.35], [5.504, 9.418, 11.85], [2.446, 2.594, 13.344], [10.163, 12.662, 8.647], [7.94, 13.442, 2.343], [6.047, 6.859, 4.275], [1.168, 2.901, 9.148], [6.221, 4.651, 13.52], [8.532, 2.878, 6.593], [14.516, 7.558, 5.084], [1.646, 13.181, 11.289], [13.598, 5.174, 1.388], [8.742, 10.101, 4.423], [13.745, 8.913, 0.108], [10.517, 2.518, 13.982], [11.657, 0.892, 5.276], [13.15, 0.455, 1.37], [9.784, 6.765, 6.182], [3.008, 13.242, 7.553]], "Te": [[1.498, 10.392, 2.393], [0.308, 0.141, 12.613], [3.058, 4.165, 7.393], [7.346, 5.528, 6.973], [1.712, 6.599, 6.941], [11.186, 3.33, 9.525], [0.733, 6.803, 1.183], [2.141, 1.572, 2.545], [7.968, 1.354, 4.245], [14.818, 12.573, 4.851], [12.049, 13.5, 10.632], [0.814, 5.905, 13.729], [14.064, 3.462, 7.597], [3.347, 15.068, 9.666], [10.954, 3.116, 1.505], [10.694, 14.628, 14.424], [13.91, 7.576, 12.766], [8.677, 12.907, 4.999], [10.259, 5.594, 13.378], [13.089, 7.048, 7.508], [14.121, 1.117, 3.921], [4.357, 11.123, 14.517], [0.044, 8.619, 9.184], [13.393, 0.717, 7.549], [7.863, 10.67, 1.531], [11.617, 10.826, 14.501], [12.155, 9.207, 4.204], [3.939, 4.229, 0.033], [13.435, 1.474, 11.111], [7.487, 2.151, 14.902], [13.345, 3.188, 13.321], [7.791, 6.221, 0.277], [8.881, 6.96, 3.481], [15.056, 13.559, 0.764], [2.951, 7.226, 4.442], [5.253, 3.588, 3.758], [2.429, 9.938, 10.381], [6.787, 0.864, 11.652], [4.145, 9.768, 8.215], [9.332, 9.433, 7.265], [8.475, 3.474, 10.277], [7.07, 13.14, 14.275], [13.393, 10.798, 10.193], [4.757, 7.661, 1.722], [5.591, 2.095, 7.61], [9.728, 14.893, 11.759], [9.313, 0.126, 8.288], [11.322, 9.24, 11.843], [5.115, 13.925, 2.466], [12.062, 12.937, 6.591], [4.64, 3.409, 11.065], [3.536, 0.152, 14.273], [6.125, 8.095, 9.312], [14.134, 4.804, 4.116], [4.329, 7.029, 12.954], [10.534, 7.19, 9.801], [11.736, 7.331, 1.249], [15.15, 12.949, 9.07], [6.895, 12.003, 10.28], [11.015, 3.696, 5.315], [2.566, 4.417, 3.537], [6.004, 9.616, 5.144], [0.286, 10.977, 13.034], [7.964, 9.044, 13.111], [11.468, 13.598, 2.51], [5.718, 13.175, 6.449], [2.214, 13.007, 3.841], [2.135, 0.049, 5.816], [0.764, 5.28, 10.606], [0.237, 10.271, 6.668], [0.52, 2.484, 0.489]]}}, "structure_relaxed_by_dft": {"cubic_cell_side_angstrom": 15.461, "positions_angstrom": {"Sb": [[8.868, 11.923, 12.58], [8.328, 4.0, 1.789], [6.447, 15.15, 8.907], [13.277, 13.284, 13.833], [5.015, 10.808, 2.156], [12.548, 10.08, 7.087], [3.882, 5.768, 10.432], [5.472, 1.244, 5.178], [2.069, 9.854, 15.042], [4.881, 1.785, 1.327], [13.79, 11.635, 2.395], [5.376, 13.981, 12.395], [12.582, 5.438, 11.422], [8.675, 6.225, 11.504], [5.644, 9.469, 11.96], [2.309, 2.578, 13.745], [10.318, 12.664, 8.824], [7.948, 13.938, 2.517], [6.011, 7.25, 4.366], [1.257, 3.056, 9.286], [6.201, 4.54, 13.709], [8.944, 2.975, 6.805], [14.874, 7.615, 5.282], [1.659, 13.393, 11.945], [13.952, 4.967, 1.479], [8.68, 10.4, 4.562], [14.059, 8.693, 0.167], [10.793, 2.52, 14.15], [12.057, 0.856, 5.553], [12.983, 0.192, 1.581], [10.127, 6.955, 5.801], [2.6, 13.046, 8.108]], "Te": [[1.312, 10.482, 2.22], [0.15, 0.112, 12.987], [3.136, 4.258, 7.471], [7.84, 5.574, 6.86], [2.025, 6.849, 7.072], [11.444, 3.297, 9.763], [0.692, 6.754, 0.919], [2.23, 1.741, 2.796], [8.167, 1.63, 4.382], [15.016, 12.675, 4.806], [12.245, 13.66, 10.664], [0.901, 5.901, 13.588], [14.37, 3.614, 7.737], [3.564, 15.091, 9.808], [11.127, 3.075, 1.475], [10.969, 14.986, 14.516], [14.195, 7.687, 12.911], [8.311, 13.378, 5.408], [10.592, 5.713, 13.523], [13.5, 7.062, 7.71], [14.323, 1.058, 3.939], [4.4, 11.393, 14.783], [0.124, 8.885, 9.345], [13.888, 0.867, 7.803], [7.843, 11.143, 1.715], [11.645, 11.037, 14.649], [12.488, 9.19, 4.374], [3.927, 4.313, 15.454], [13.599, 1.527, 11.271], [7.579, 2.078, 15.332], [13.53, 3.173, 13.584], [7.866, 6.185, 15.444], [8.826, 7.613, 3.33], [14.999, 13.728, 0.739], [3.004, 7.479, 4.509], [5.433, 4.182, 3.621], [2.538, 10.176, 10.549], [6.935, 0.819, 11.681], [4.331, 10.064, 8.405], [9.458, 9.269, 7.276], [8.744, 3.554, 10.461], [7.287, 13.388, 14.435], [13.527, 10.928, 10.479], [4.991, 8.001, 1.742], [5.864, 2.311, 7.836], [9.706, 15.147, 11.641], [9.526, 15.36, 8.656], [11.591, 9.514, 12.101], [5.201, 14.397, 2.527], [11.725, 12.802, 6.404], [4.295, 3.15, 11.374], [3.677, 0.245, 14.637], [6.223, 8.258, 9.411], [14.611, 4.843, 4.242], [4.52, 6.983, 13.043], [10.837, 7.26, 9.934], [12.057, 7.152, 1.34], [0.124, 13.351, 9.54], [6.803, 12.181, 10.555], [11.412, 3.621, 5.43], [2.632, 4.609, 3.637], [5.975, 10.076, 5.233], [0.28, 11.154, 13.212], [8.091, 9.225, 13.341], [11.534, 13.562, 2.866], [5.651, 13.926, 6.146], [2.176, 13.023, 3.954], [2.329, 15.0, 6.061], [0.915, 5.576, 10.547], [0.095, 10.523, 6.858], [0.463, 2.331, 0.743]]}}, "run_times": ["melt and quench on a learned NEP in LAMMPS, and an anneal on PET-MAD-S 1.6, 6 runs (97 to 103 atoms): 768 to 1,557 s each on 4 vCPUs (AMD EPYC).", "r²SCAN+rVV10 relaxation in VASP, 6 runs (97 to 103 atoms): 960 to 2,816 s each on 16 vCPUs (AMD EPYC, Intel Xeon).", "a step, with no result, 4 runs: 58 to 167 s each on 16 vCPUs (AMD EPYC, Intel Xeon).", "r²SCAN+rVV10 elastic constants in VASP, 6 runs (97 to 103 atoms): 1,327 to 1,921 s each on 16 vCPUs (AMD EPYC).", "HSE06 levels in VASP, 4 runs (97 to 103 atoms): 156 to 291 s each on 16 vCPUs (AMD EPYC).", "r²SCAN optical spectrum in VASP, 4 runs (97 to 103 atoms): 363 to 1,073 s each on 16 vCPUs (AMD EPYC, Intel Xeon)."]}